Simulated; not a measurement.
{"formula": "SrSi7N10", "space_group": "Pc", "property": "point defect", "of": {"defect": "La on Sr's site"}, "method": {"name": "r²SCAN supercell at one k-point, searched from several starting structures in PBEsol, corrected for its size, and set against HSE06's band edges", "program": "VASP 6.6.1, with our DFT code for the band edges and the permittivity, and pydefect 0.10.1 for the correction"}, "notes": ["Charges from +1 to −3 were calculated, in a supercell of 72 atoms whose images lie 9.6 Å apart. There, at one mean-value k-point, away from Γ, VASP relaxed 19 defect structures with PBEsol, and then, with r²SCAN, the best at each charge that the defect held. A relaxation stops, often at its first step in the second functional, once it is predicted to gain under 4 meV more in the first or 8 meV in the second, and that gain is counted. One that runs out of steps may have up to 50 meV left. The size correction (after Kumagai and Oba) uses a static permittivity of 9 to 25 by axis.", "Where La has a partly filled d or f shell, its levels are less sure, since r²SCAN misplaces such a shell.", "This La has its usual valence at a charge of +1, so at −2 and −3 the last electrons may be trapped on the host's atoms beside it. Only the nearest neighbours are listed, so longer bonds may be left out. HSE06 often makes so wide a gap too narrow, by a few tenths of an eV or, in the widest, by over 2 eV, so levels may lie further from one edge or both than is given, and one just inside the true gap may be missed. The edges' error also passes into the formation energies of charged states, and of those with a shallow or localised carrier.", "The remaining notes are on the crystal's structure and ground state.", "The gap in r²SCAN is typically 20 to 30% too narrow, by our tests."], "caution": "Some of these results are doubtful; see the notes after them.", "values": {"host_band_gap_eV": 5.32, "stable_charges": [1, 0], "further_charges_may_be_stable": true, "transition_levels": [{"charges": "+1/0", "above_valence_band_eV": null, "below_conduction_band_eV": null}], "formation_energy_with_fermi_level_at_valence_band_top_eV": {"+1": -2.18, "0": null}, "formation_energy_with_fermi_level_in_mid_gap_eV": 0.48, "growth_for_these_energies": {"favours_the_defect": "most", "chemical_potentials_from_elements_at_0_K_eV": {"La": -2.16, "Sr": -1.52}, "in_equilibrium_with": ["the phases into which the crystal would decompose, in its place", "solid Si₃N₄ from the Materials Project", "solid Sr₂Si₅N₈ from the Materials Project", "solid LaSi₃N₅ from the Materials Project", "solid SrSi₆N₈ from the Materials Project"]}, "unpaired_electrons": {"+1": 0, "0": 1}}, "structure": {"cell": {"a": 6.835, "b": 6.729, "c": 9.61, "beta": 106.11}, "sites": [["Sr", "2a", 0.005, 0.0507, 0.0054], ["Si", "2a", 0.1015, 0.3761, 0.3556], ["Si", "2a", 0.2852, 0.3654, 0.6721], ["Si", "2a", 0.4121, 0.0258, 0.3372], ["Si", "2a", 0.467, 0.3708, 0.9773], ["Si", "2a", 0.5972, 0.0267, 0.649], ["Si", "2a", 0.6548, 0.3805, 0.2811], ["Si", "2a", 0.8419, 0.395, 0.5913], ["N", "2a", 0.0635, 0.3821, 0.532], ["N", "2a", 0.2037, 0.156, 0.3335], ["N", "2a", 0.2471, 0.416, 0.8405], ["N", "2a", 0.3827, 0.1317, 0.6879], ["N", "2a", 0.4524, 0.4619, 0.1411], ["N", "2a", 0.5043, 0.1175, 0.9931], ["N", "2a", 0.6319, 0.1298, 0.3006], ["N", "2a", 0.6644, 0.4986, 0.4406], ["N", "2a", 0.7952, 0.1659, 0.6437], ["N", "2a", 0.872, 0.422, 0.2263]], "relaxed_in": "r²SCAN", "starting_structure": "a calculated one from the Materials Project"}, "ground_state": {"method": "r²SCAN", "program": "our DFT code", "energy_above_hull_meV_per_atom": 16, "magnetic_order": "none"}, "notes_on_the_results": {"notes": ["Aligned by the mean electrostatic potential, HSE06's valence-band top lies 0.64 eV below r²SCAN's, and its conduction-band bottom 0.11 eV above r²SCAN's, whose gap is 4.57 eV with the supercell's settings. Unless it is said below, a deep level stays put while those edges move, so its depth changes by that edge's shift.", "At a charge of +1, it has 6 N at 2.49 to 3.07 Å, where Sr had 6 N at 2.65 to 3.15 Å. At a charge of 0, with one unpaired electron and 74% of the atoms' spin on one La, it has 5 N at 2.60 to 2.98 Å and 1 Si at 3.05 Å, where Sr had 6 N at 2.65 to 3.15 Å (of which 2 N are now 3.27 to 3.72 Å away), and lies 0.5 Å off the site. At a charge of −2, with one unpaired electron and 68% of the atoms' spin on one La, it has 4 N at 2.51 to 2.68 Å, where Sr had 6 N at 2.65 to 3.15 Å (of which 3 N are now 3.20 to 3.90 Å away), and lies 0.7 Å off the site. At a charge of −3, it has 4 N at 2.46 to 2.66 Å and 1 Si at 2.90 Å, where Sr had 6 N at 2.65 to 3.15 Å (of which 3 N are now 3.33 to 4.01 Å away), and lies 0.8 Å off the site.", "These energies put the crystal 16 meV per atom above its competing phases of other formulas, which is within the functional's error, so it is taken as level with them, which narrows the chemical potentials' range or fixes them.", "The following capture's numbers are only for information, and aren't settled, since the energy of one of its two charges isn't. At a charge of 0 the defect can capture a hole from the valence-band top, which frees 4.17 eV. The atoms then move, by 7.6 amu^½ Å in mass-weighted distance, and give 1.04 eV to phonons, so the emission peaks at 3.13 eV. Of that relaxation, 0.33 eV is the correction for the cell's size, mostly for the ions' polarisation beyond it. The motion and its forces are only those within the cell. By the forces that set off that motion, the phonons' mean energy is 69 meV, and so the Huang–Rhys factor is 15. That makes the band 0.63 eV wide at half its height in the cold, and 0.68 eV at 300 K. The two states' parabolas cross 2.3 eV up, which is the classical barrier to capture without light. Any error in HSE06's gap passes into these energies.", "At a charge of 0 the electron settles on La, whose empty 4f levels r²SCAN puts too low, so that charge's energy and levels aren't settled. At a charge of −2 the electron settles on La, whose empty 4f levels r²SCAN puts too low, so that charge's energy and levels aren't settled. Whether a charge more negative than 0 is stable isn't known, since that turns on an energy that this method can't give.", "These numbers aren't settled, and are only for information. With the Fermi level at the valence-band top, the formation energy came out at 1.99 eV at a charge of 0, 6.59 eV at −1, 11.08 eV at −2 and 15.81 eV at −3. Counted from the valence-band top, the runs put the level (+1/0) at 4.17 eV, the level (0/−2) at 4.55 eV and the level (−2/−3) at 4.73 eV.", "N₂ is taken as no richer than at 1000 K and 1 bar, and all else is at 0 K. With the Fermi level less than 2.18 eV above the valence-band top its energy is below zero, so it would form until it had pushed the Fermi level back."], "on_the_method": {"known_error": "Twenty donors' levels were 0.15 eV from measured ones on average, but the seven deeper than 0.1 eV were 0.4 off and the worst 1.4; formation energies were 0.5 eV off for Schottky and Frenkel pairs, nearly all in halides, and a like calculation of neutral oxygen vacancies was 0.8 eV off."}}, "run_times": {"this_property": ["Our DFT code, r²SCAN single point (36 atoms, 24 k-points): 22 s on 4 vCPUs (AMD EPYC).", "Our DFT code, HSE06 single point with band energies (36 atoms, 12 k-points, bands at 1 k-point): 1.8 min on 16 vCPUs (AMD EPYC).", "Our DFT code, r²SCAN single point with band energies (36 atoms, 48 k-points, bands at 4 k-points): 13 s on 16 vCPUs (AMD EPYC).", "Our DFT code, r²SCAN DFPT Γ-point phonons, permittivity and Born charges with their ground state (36 atoms, 24 k-points, further k-points of its own for the field's response): 1.7 min on 16 vCPUs (AMD EPYC).", "pydefect, finite-size charge corrections, 22 runs: 2 to 3 s each on 4 vCPUs (AMD EPYC), summing to 54 s.", "Its runs, timed or not, include those on the perfect crystal, and any on an element, but not those behind its hull of competing phases."]}}